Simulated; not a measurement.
{"formula": "NaSb", "space_group": "P2_1/c", "property": "orbital make-up of the electronic states", "method": {"name": "r²SCAN+rVV10, with Löwdin's projections of the states", "program": "our DFT code", "known_error": "In our tests on 61 crystals, our DFT code and VASP agreed within 0.05 eV on a centre and 1 point on a share nine times in ten, but another choice of orbitals often changes a share by 10 to 60% of itself, and typically moves a centre by 0.1 eV, or by 0.3 for an early metal's d and 0.7 for a metal's p."}, "notes": ["Our DFT code projects the states on free atoms' orbitals, made orthogonal by Löwdin's method, and our own script averages over energy, so counts and shares are approximate.", "A shell's centre is the mean energy of the middle 80% of its filled states, over all its element's atoms, and its marks are the means around their 10% and 90% points. Its count includes its share of the bonds, so a formally empty shell has one too.", "Energies are from the valence-band top, and states are counted down to −17 eV. A shell may have gaps between its marks, so its centre is a mean and needn't be a level. Weight in a distant band can pull a mark far out, and the centre too.", "The shares of the highest filled and the lowest empty state are means over any states that are degenerate with them. Those within 0.3 eV can differ, since a flatter band nearby can outweigh that state.", "The rest of the states lies in shells that aren't named, such as most elements' outer s, or in no orbital, as between the atoms. Most metals' empty p shells aren't projected on, so their neighbours' counts and shares take in part of that weight.", "These states are calculated without spin–orbit coupling, which would split Sb 5p.", "The remaining notes are on the crystal's structure and ground state.", "Without spin–orbit coupling, a narrow gap in r²SCAN+rVV10 of a compound of Sb, Te, Hg or Tl can be too wide as well as too narrow."], "caution": "The crystal's structure or ground state is in some doubt; see the notes after the results.", "values": {"filled_shells": {"Sb 5s": {"electrons_per_atom": 1.7, "centre_eV": -8.92, "lower_mark_eV": -10.8, "upper_mark_eV": -5.4}, "Sb 5p": {"electrons_per_atom": 3.8, "centre_eV": -2.14, "lower_mark_eV": -5.0, "upper_mark_eV": -0.5}}, "shares_within_0.3_eV_of_the_valence_band_top_percent": {"Sb 5p": 91, "Sb 5s": 2, "the rest": 7}, "shares_within_0.3_eV_of_the_conduction_band_bottom_percent": {"Sb 5p": 64, "Sb 5s": 15, "the rest": 21}, "shares_of_the_highest_filled_state_percent": {"Sb 5p": 95, "Sb 5s": 1, "the rest": 4}, "shares_of_the_lowest_empty_state_percent": {"Sb 5p": 57, "Sb 5s": 17, "the rest": 25}}, "structure": {"cell": {"a": 6.731, "b": 6.299, "c": 12.37, "beta": 117.12}, "sites": [["Na", "4e", 0.23, 0.0999, 0.3263], ["Na", "4e", 0.233, 0.6625, 0.5404], ["Sb", "4e", 0.2911, 0.1617, 0.6036], ["Sb", "4e", 0.3049, 0.598, 0.2966]], "relaxed_in": "r²SCAN+rVV10", "starting_structure": "a measured one from the Crystallography Open Database"}, "ground_state": {"method": "r²SCAN+rVV10", "program": "our DFT code", "energy_above_hull_meV_per_atom": 0, "magnetic_order": "none"}, "notes_on_the_results": {"notes": ["The remaining notes are on the crystal's structure and ground state.", "Only estimates put some other structures of this formula higher, so one may still be lower. They rest partly on a stored DFT result in ABINIT's r²SCAN, shifted by a fit to the scale of our DFT code's r²SCAN+rVV10, and partly on a structure that a learned potential relaxed, and DFT didn't."]}, "run_times": {"this_property": ["Our DFT code, r²SCAN+rVV10 single point with density of states (16 atoms, 75 k-points, 405-point k-mesh for the density of states): 48 s on 16 vCPUs (AMD EPYC)."]}}